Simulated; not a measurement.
{"formula": "ScRuIrGa", "space_group": "Pmmm", "property": "Mössbauer parameters", "of": {"nucleus": "99Ru"}, "method": {"name": "r²SCAN", "program": "dft", "known_error": "In our tests its isomer shifts missed 11 measured ones by 0.06 mm/s on average, of a range of 1.9."}, "notes": ["The parameters are for atoms at rest. Velocities are for the γ ray of 89.4 keV. The coupling is eQVzz, for the excited level's tabulated quadrupole moment Q of +231 mb (Stone, IAEA, INDC(NDS)-0833, 2021).", "The isomer shift is against Ru metal, from the density at the nucleus by a straight line that is fitted to the measured shifts of 11 sites. Four of those are complex ions, which we calculated in salts of our own choice. We haven't compared this nucleus's calculated couplings with measured ones.", "Spin–orbit coupling is left out, which can move the gradients at and beside Ir. In our tests it moved some heavy elements' by next to nothing, and Bi's in Bi₂Se₃ by over half.", "Where the asymmetry is near 1, the signs and Vzz's axis say little."], "structure": {"cell": {"a": 3.178, "b": 4.302, "c": 4.344}, "sites": [["Sc", "1a", 0, 0, 0], ["Ru", "1f", 0.5, 0.5, 0], ["Ir", "1d", 0.5, 0, 0.5], ["Ga", "1g", 0, 0.5, 0.5]], "relaxed_in": "r²SCAN", "starting_structure": "a calculated one from the Alexandria database"}, "values": {"sites": {"Ru": {"isomer_shift_mm_per_s": -0.47, "quadrupole_coupling_mm_per_s": 0.27, "Vzz_1e21_V_per_m2": 3.54, "asymmetry": 0.86, "Vzz_axis": "along b"}}}, "ground_state": {"method": "r²SCAN", "program": "dft", "energy_above_hull_meV_per_atom": 15, "magnetic_order": "none"}, "notes_on_the_results": {"notes": ["By Löwdin's projections, Ru's d orbitals hold 7.56 electrons, and dxy + dx²−y² − (dxz + dyz)/2 − dz² is −0.11, with z along the axis of Vzz. These counts move charge from anions to cations, so they compare only between sites with like neighbours, and to about 0.03 electron. A positive imbalance makes Vzz more positive, but uneven p orbitals, which aren't counted, often outweigh it."]}, "run_times": {"this_property": ["r²SCAN single point with electric field gradients, 2 runs (4 atoms): 11 s (6,552 k-points) and 30 s (16,200 k-points) on 16 vCPUs (AMD EPYC).", "r²SCAN single point (4 atoms, 3,388 k-points): 28 s on 4 vCPUs (AMD EPYC).", "Together these used 13 vCPU-minutes."]}}